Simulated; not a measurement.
{"formula": "Sn3AsSCl", "space_group": "P2_1/m", "property": "optical response and colour of a metal", "method": {"name": "r²SCAN+rVV10", "program": "dft", "known_error": "In our tests on 21 metals, its reflectance near 633 nm missed the measured one by 4 percentage points in the median, but by 19 to 28 in copper, TiN and AuAl₂, and in an earlier test by 38 in VN."}, "notes": ["The spectrum is that of independent particles, without local fields or spin–orbit coupling. The free electrons' damping isn't calculated, but taken as 0.1 eV. The transitions between bands are smeared by 0.1 eV, and their lifetimes, which would smooth peaks and dips, are left out.", "A reflectance is a flat surface's at normal incidence, and the colour is that of its mirror reflection in daylight. They and ε are means over polarisations. The film is free-standing and has that mean ε, and the sunlight is AM1.5G. The sphere is far smaller than the wavelength, and a value for a range is a mean over photon energy."], "caution": "Some of these results are doubtful; see the notes after them.", "values": {"unscreened_plasma_energy_of_free_electrons_eV": null, "polarisation_of_plasmon_and_onset": "none, as they are those of the mean ε", "lowest_plasmon_eV": null, "interband_onset_eV": null, "reflectance_percent": {"450 nm": 50, "550 nm": 51, "633 nm": 50, "650 nm": 50}, "permittivity_at_633_nm": {"ε1": 15, "ε2": 18}, "interband_ε2": {"0.5 eV": 6.0, "0.75 eV": 11, "1 eV": 13, "1.25 eV": 11, "1.5 eV": 13, "2 eV": 19, "3 eV": 14, "5 eV": 8.2}, "colour_CIELAB": {"L*": 76, "a*": -1, "b*": 1, "C*": 1}, "sunlight_absorbed_by_an_opaque_piece_percent": 52, "daylight_through_a_10_nm_film_percent": 20, "width_of_hyperbolic_range_eV": 0.0, "absorption_of_a_small_sphere_in_water_um2_per_um3": {"400 to 700 nm": 11, "700 to 1350 nm": 2.1}, "mean_interband_ε2_from_800_to_2500_nm": 11}, "structure": {"cell": {"a": 8.516, "b": 4.156, "c": 8.958, "beta": 97.77}, "sites": [["Sn", "2e", 0.0175, 0.25, 0.3664], ["Sn", "2e", 0.2177, 0.25, 0.0107], ["Sn", "2e", 0.5645, 0.25, 0.6964], ["As", "2e", 0.9374, 0.25, 0.8273], ["S", "2e", 0.333, 0.25, 0.4563], ["Cl", "2e", 0.6865, 0.25, 0.1893]], "relaxed_in": "r²SCAN+rVV10", "starting_structure": "a calculated one from the Alexandria database"}, "ground_state": {"method": "r²SCAN+rVV10", "program": "dft", "energy_above_hull_meV_per_atom": 58, "magnetic_order": "none"}, "notes_on_the_results": {"notes": ["In this method it is a semimetal, whose few free carriers depend on how the Fermi level is smeared. Their plasma energy comes out about 0.2 eV (0.2 along c, 0.2 along b and 0.1 perpendicular to the bc plane), which is too rough to count as a value, and the plasmon gets none either.", "Up to 8 eV, the mean ε₂ of the transitions between bands has a local peak of 22 at 2.3 eV. It is already over 1 at 0.3 eV, the lowest energy that is looked at, so no onset is given.", "At 633 nm, depending on the polarisation, the reflectance runs from 46 to 55%, a contrast of 8 points by the unrounded values.", "The absorption of a small sphere of it in water has no strong, clear peak between 0.5 and 5 eV, but rises to 63 μm² per μm³ by 5 eV. The sphere's plasmon needs ε₁ near −3.5 and a small ε₂.", "From 2.62 eV to 4.52 eV, ε₁ is negative for one polarisation and positive for another, and that is the widest of several such stretches. But to count as hyperbolic it has to be larger in size than ε₂ in both, and no such range is 0.05 eV wide. Within that stretch it comes nearest at 3.84 eV, where ε is −3.1 + 11i at 22° from c and 4.1 + 12i at 14° from a.", "The remaining notes are on the crystal's structure and ground state.", "The ground state's bands, in r²SCAN+rVV10, touch or overlap only slightly, and that functional can close a real gap."]}, "run_times": {"this_property": ["r²SCAN+rVV10 single point with independent-particle optics (12 atoms, 108 k-points, 157 bands, k·p interpolation between the k-points): 58 s on 16 vCPUs (Intel Xeon)."]}}